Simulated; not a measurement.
{"formula": "CuTaNbS4", "space_group": "P3m1", "property": "optical response and colour of a metal", "method": {"name": "r²SCAN+rVV10", "program": "dft", "known_error": "In our tests on 21 metals, its reflectance near 633 nm missed the measured one by 4 percentage points in the median, but by 19 to 28 in copper, TiN and AuAl₂, and in an earlier test by 38 in VN."}, "notes": ["The spectrum is that of independent particles, without local fields or spin–orbit coupling. The free electrons' damping isn't calculated, but taken as 0.1 eV. The transitions between bands are smeared by 0.1 eV, and their lifetimes, which would smooth peaks and dips, are left out.", "A reflectance is a flat surface's at normal incidence, and the colour is that of its mirror reflection in daylight. They and ε are means over polarisations. The film is free-standing and has that mean ε, and the sunlight is AM1.5G. The sphere is far smaller than the wavelength, and a value for a range is a mean over photon energy.", "Local fields would change ε most for light polarised perpendicular to its layers.", "The lowest plasmon is taken as the first energy at which ε₁ rises through zero with an ε₂ under 2, or under 5 if that zero is sharp. The strongest peak of energy loss can lie far higher."], "structure": {"cell": {"a": 3.358, "c": 12.668}, "sites": [["Cu", "1a", 0, 0, 0], ["Ta", "1b", "1/3", "2/3", 0.2951], ["Nb", "1a", 0, 0, 0.7744], ["S", "1a", 0, 0, 0.1723], ["S", "1a", 0, 0, 0.414], ["S", "1b", "1/3", "2/3", 0.6543], ["S", "1b", "1/3", "2/3", 0.9015]], "relaxed_in": "r²SCAN+rVV10", "starting_structure": "a calculated one, made by putting other elements into a structure from the Materials Project or the Crystallography Open Database and relaxing it with the learned potential PET-OMat"}, "values": {"unscreened_plasma_energy_of_free_electrons_eV": 2.47, "least_unscreened_plasma_energy_over_polarisations_eV": 0.4, "polarisation_of_plasmon_and_onset": "across c", "lowest_plasmon_eV": 0.87, "interband_onset_eV": null, "width_of_clear_window_above_plasmon_eV": 0.82, "reflectance_percent": {"450 nm": 35, "550 nm": 35, "633 nm": 36, "650 nm": 36}, "permittivity_at_633_nm": {"ε1": 14, "ε2": 6.5}, "interband_ε2": {"0.5 eV": 3.9, "0.75 eV": 0.56, "1 eV": 6.2, "1.25 eV": 2.5, "1.5 eV": 0.73, "2 eV": 7.2, "3 eV": 9.7, "5 eV": 8.2}, "colour_CIELAB": {"L*": 65, "a*": 2, "b*": 0, "C*": 2}, "sunlight_absorbed_by_an_opaque_piece_percent": 66, "daylight_through_a_10_nm_film_percent": 44, "width_of_hyperbolic_range_eV": 0.26, "absorption_of_a_small_sphere_in_water_um2_per_um3": {"400 to 700 nm": 6.4, "700 to 1350 nm": 2.5}, "mean_interband_ε2_from_800_to_2500_nm": 2.5}, "ground_state": {"method": "r²SCAN+rVV10", "program": "dft", "energy_above_hull_meV_per_atom": 32, "magnetic_order": "none"}, "notes_on_the_results": {"notes": ["The free electrons' plasma energy is 2.47 eV (3.0 across c and 0.4 along c). The plasmon is given for light polarised across c, where the crystal conducts best. With the transitions between bands, the lowest plasmon lies at 0.87 eV, where that polarisation's ε₁ rises through zero and ε₂, with the free electrons' part, is 1.5. By axis, the lowest plasmons are: 0.87 eV across c and none under 8 eV along c.", "Up to 8 eV, the mean ε₂ of the transitions between bands has local peaks of 5.9 at 1.0 eV, 7.7 at 2.2 eV, 11 at 3.8 eV and 12 at 5.4 eV. For light polarised across c, the ε₂ of the transitions between bands is already over 1 at 0.3 eV, the lowest energy that is looked at, so no onset is given. But it falls under 1 higher up. Counting only energies below 5 eV, it stays there longest from 0.52 eV, and that stretch ends at 1.69 eV. It stays under 1 from the plasmon up to 1.69 eV, which is a clear window of 0.82 eV.", "At 633 nm, depending on the polarisation, it reflects 39% across c and 30% along c, a contrast of 9 points.", "Between 0.5 and 5 eV, a small sphere of it in water absorbs with its most prominent peak at 0.78 eV, where its cross-section for each volume is 29 μm² per μm³ and ε is −3.2 + 1.9i for the polarisation that absorbs most. The sphere's plasmon needs ε₁ near −3.5 and a small ε₂.", "From 0.55 eV to 0.81 eV the crystal is hyperbolic: ε₁ is negative for one polarisation and positive for another, and in both larger in size than ε₂. The loss matters least at 0.59 eV, where ε is −15 + 4.5i across c and 8.0 + 2.0i along c. Its lower end is set by the positive ε₁, and just beyond it ε is 5.3 + 5.3i along c. Its upper end is set by the negative ε₁, and just beyond it ε is −1.6 + 1.7i across c."]}, "run_times": {"this_property": ["r²SCAN+rVV10 single point with independent-particle optics (7 atoms, 676 k-points, 82 bands, k·p interpolation between the k-points): 62 s on 4 vCPUs (AMD EPYC)."]}}